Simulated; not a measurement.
{"formula": "LaIrSb", "space_group": "Pnma", "property": "electric field gradients and quadrupole couplings", "method": {"name": "r²SCAN", "program": "dft", "known_error": "These runs use's own PAW data, which differ from the ground state's."}, "notes": ["The gradients are for atoms at rest. Vzz is the tensor's principal value of largest size. A coupling is the size of eQVzz/h, for the isotope's tabulated quadrupole moment Q (Stone, IAEA, INDC(NDS)-0833, 2021).", "Spin–orbit coupling is left out, which can move the gradients at and beside Ir and Sb. In our tests it moved some heavy elements' by next to nothing, and Bi's in Bi₂Se₃ by over half."], "caution": "Some of these results are doubtful; see the notes after them.", "values": {"sites": {"La": {"Vzz_1e21_V_per_m2": 3.85, "asymmetry": 0.18, "isotope": "139La", "quadrupole_coupling_size_MHz": 19.2, "highest_NQR_line_MHz": 4.1}, "Ir": {"Vzz_1e21_V_per_m2": 10.1, "asymmetry": 0.62, "Vzz_axis": "towards a neighbouring Sb", "isotope": "191Ir", "quadrupole_coupling_size_MHz": 199, "highest_NQR_line_MHz": 105}, "Sb": {"Vzz_1e21_V_per_m2": 5.12, "asymmetry": 0.18, "isotope": "121Sb", "quadrupole_coupling_size_MHz": 67.2, "highest_NQR_line_MHz": 20.0}}}, "structure": {"cell": {"a": 7.572, "b": 4.639, "c": 7.98}, "sites": [["La", "4c", 0.0185, 0.25, 0.1911], ["Ir", "4c", 0.2995, 0.25, 0.9078], ["Sb", "4c", 0.1737, 0.25, 0.5857]], "relaxed_in": "r²SCAN", "starting_structure": "a calculated one from the Materials Project"}, "ground_state": {"method": "r²SCAN", "program": "dft", "energy_above_hull_meV_per_atom": 42, "magnetic_order": "none"}, "notes_on_the_results": {"notes": ["By Löwdin's projections in the DFT code, Ir's d orbitals hold 8.18 electrons, and dxy + dx²−y² − (dxz + dyz)/2 − dz² is 0.00, with z along the axis of Vzz. These counts move charge from anions to cations, so they compare only between sites with like neighbours, and to about 0.03 electron. A positive imbalance makes Vzz more positive, but uneven p orbitals, which aren't counted, often outweigh it.", "The gradient at Ir is less sure than the known error says.", "At La and Sb, a coarser mesh of k-points may change the gradient by up to a quarter, or by 0.04 × 10²¹ V/m² where it is small.", "The remaining notes are on the crystal's structure and ground state.", "Learned potentials relaxed some other structures of this formula and put them higher, and DFT didn't calculate them, so one may still be lower."]}, "run_times": {"this_property": ["r²SCAN single point with electric field gradients (12 atoms, 686 k-points): 80 s on 4 vCPUs (Intel Xeon).", "r²SCAN single point with electric field gradients on a coarser k-mesh as a check (12 atoms, 320 k-points): 69 s on 4 vCPUs (Intel Xeon).", "r²SCAN single point (12 atoms, 320 k-points): 18 s on 16 vCPUs (AMD EPYC).", "Together these used 15 vCPU-minutes."]}}